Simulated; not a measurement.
{"formula": "MnNi5", "space_group": "Cmmm", "property": "optical response and colour of a metal", "method": {"name": "r²SCAN", "program": "dft", "known_error": "In our tests on 21 metals, its reflectance near 633 nm missed the measured one by 4 percentage points in the median, but by 19 to 28 in copper, TiN and AuAl₂, and in an earlier test by 38 in VN."}, "notes": ["The spectrum is that of independent particles, without local fields or spin–orbit coupling. The free electrons' damping isn't calculated, but taken as 0.1 eV. The transitions between bands are smeared by 0.1 eV, and their lifetimes, which would smooth peaks and dips, are left out.", "A reflectance is a flat surface's at normal incidence, and the colour is that of its mirror reflection in daylight. They and ε are means over polarisations. The film is free-standing and has that mean ε, and the sunlight is AM1.5G. The sphere is far smaller than the wavelength, and a value for a range is a mean over photon energy.", "These are the figures of the magnetic order that is given, and can change much with that order. The plasma energy and colour can be far off if the moments are false.", "The lowest plasmon is taken as the first energy at which ε₁ rises through zero with an ε₂ under 2, or under 5 if that zero is sharp. The strongest peak of energy loss can lie far higher. Over 8 eV ε₁ often grazes zero, so the plasmon can be many eV wide, and another zero could have counted. Its energy hasn't been tested against measurement.", "The remaining notes are on the crystal's structure and ground state.", "r²SCAN can give a metal moments that are too large, or that the real one lacks, and can choose the wrong order."], "values": {"unscreened_plasma_energy_of_free_electrons_eV": 5.52, "least_unscreened_plasma_energy_over_polarisations_eV": 5.32, "polarisation_of_plasmon_and_onset": "none, as they are those of the mean ε", "lowest_plasmon_eV": 11.58, "interband_onset_eV": null, "reflectance_percent": {"450 nm": 60, "550 nm": 62, "633 nm": 64, "650 nm": 64}, "permittivity_at_633_nm": {"ε1": -7.9, "ε2": 26}, "interband_ε2": {"0.5 eV": 57, "0.75 eV": 44, "1 eV": 39, "1.25 eV": 35, "1.5 eV": 29, "2 eV": 24, "3 eV": 15, "5 eV": 5.9}, "plasmonic_quality_−ε1/ε2_at_633_nm": 0.31, "colour_CIELAB": {"L*": 83, "a*": 1, "b*": 2, "C*": 2}, "sunlight_absorbed_by_an_opaque_piece_percent": 34, "daylight_through_a_10_nm_film_percent": 19, "width_of_hyperbolic_range_eV": 0.0, "absorption_of_a_small_sphere_in_water_um2_per_um3": {"400 to 700 nm": 14, "700 to 1350 nm": 4.2}, "mean_interband_ε2_from_800_to_2500_nm": 39}, "structure": {"cell": {"a": 3.525, "b": 10.567, "c": 3.529}, "sites": [["Mn", "2a", 0, 0, 0], ["Ni", "2c", 0.5, 0, 0.5], ["Ni", "4i", 0, 0.332, 0], ["Ni", "4j", 0, 0.1701, 0.5]], "relaxed_in": "r²SCAN", "starting_structure": "a calculated one from the Alexandria database"}, "ground_state": {"method": "r²SCAN", "program": "dft", "energy_above_hull_meV_per_atom": 7, "magnetic_order": "ferromagnetic"}, "notes_on_the_results": {"notes": ["The free electrons' plasma energy is 5.52 eV (5.8 along a, 5.3 along b and 5.4 along c). The mean ε₁ first rises through zero at 10.41 eV, but with an ε₂ of 2.2 that is too damped to count as a plasmon. With such a loss a zero counts only if its width is under a fifth of its energy, and this one's width is more than that energy. The lowest zero that is sharp, or has little loss, is the plasmon at 11.58 eV.", "Up to 8 eV, the mean ε₂ of the transitions between bands has a local peak of 8.6 at 5.3 eV. It is already over 1 at 0.3 eV, the lowest energy that is looked at, so no onset is given. A clear window, in which it stays under 1 just above the plasmon, is looked for only where the plasmon lies under 5 eV.", "At 633 nm, depending on the polarisation, it reflects 62% along a, 65% along b and 64% along c, a contrast of 3 points.", "Between 0.5 and 5 eV, a small sphere of it in water absorbs with its most prominent peak at 4.72 eV, where its cross-section for each volume is 89 μm² per μm³ and ε is −2.4 + 5.2i. The sphere's plasmon needs ε₁ near −3.5 and a small ε₂.", "From 5.03 eV to 5.16 eV, ε₁ is negative for one polarisation and positive for another, and that is the widest of several such stretches. But to count as hyperbolic it has to be larger in size than ε₂ in both, and no such range is 0.05 eV wide. Within that stretch it comes nearest at 5.08 eV, where ε is 0.27 + 6.6i along a, −0.54 + 6.7i along b and 0.14 + 6.9i along c."]}, "run_times": {"this_property": ["r²SCAN single point with independent-particle optics (6 atoms, 1,344 k-points, 53 empty bands, spin-polarised): 37 min on 4 vCPUs (AMD EPYC)."]}}